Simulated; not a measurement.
{"formula": "AuIrSe2", "space_group": "R-3m", "property": "spin–orbit splittings at the band edges", "method": {"name": "r²SCAN with spin–orbit coupling", "program": "dft", "known_error": "In our tests on 11 semiconductors with no atom heavier than tellurium, r²SCAN's split-off energies were typically 5% under the measured ones (in Carrier and Wei, arXiv:cond-mat/0403409), while its gaps are usually too narrow, and its spin splittings have had only one test against measurement (Sakano et al., arXiv:1205.3005)."}, "notes": ["The bands, and so the gap, were made self-consistent with spin–orbit coupling, with no atom moved.", "The crystal has an inversion, which with time reversal keeps every level twofold, so no band's spins are split.", "Coordinates of k are in the reciprocal axes of the conventional cell."], "values": {"r²SCAN_gap_without_the_coupling_eV": 0.86, "r²SCAN_gap_with_the_coupling_eV": 0.79, "valence_top_at": "near k = (0.01, 0.13, 1.44)", "conduction_bottom_at": "near k = (0, 0.33, 0.86)", "valence_spin_splitting_meV": 0, "valence_spin_splitting_coefficient_α_eV_Å": 0, "conduction_spin_splitting_meV": 0, "conduction_spin_splitting_coefficient_α_eV_Å": 0}, "structure": {"cell": {"a": 3.751, "c": 21.899}, "sites": [["Au", "3a", 0, 0, 0], ["Ir", "3b", 0, 0, 0.5], ["Se", "6c", 0, 0, 0.1107]], "relaxed_in": "r²SCAN", "starting_structure": "a calculated one from the Alexandria database"}, "ground_state": {"method": "r²SCAN", "program": "dft", "energy_above_hull_meV_per_atom": 36, "magnetic_order": "none"}, "notes_on_the_results": {"notes": ["Without the coupling, neither edge is a threefold level that lies clear of the other bands, so no split-off energy is given.", "The remaining notes are on the crystal's structure and ground state.", "At its size, the gap in r²SCAN is typically 20 to 40% too narrow, by our tests, and can be under half the real one."]}, "run_times": {"this_property": ["r²SCAN+SOC single point with band energies (4 atoms, 196 k-points, with a search for the band edges over many further k-points): 9 s on 16 vCPUs (AMD EPYC)."]}}